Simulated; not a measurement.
{"formula": "GaGeSb", "space_group": "P-3m1", "property": "Seebeck coefficient against doping and temperature", "of": {"carriers": "holes"}, "method": {"name": "Boltzmann equation at a constant relaxation time, on HSE06's bands with spin–orbit coupling, as our own script fitted them to its levels and r²SCAN's", "program": "Our DFT code and BoltzTraP2 26.3.1", "known_error": "In our tests on five undoped semimetals at 300 K, it had the wrong sign in two, and missed the measured coefficients by 8 to 79 μV/K, while it gave another, Fe₂VAl, a false gap of about 1 eV. In later tests with our DFT code on ScAs and WSi₂, whose bands overlap by over 1 eV, it had the right signs, and missed their small coefficients by up to 7 μV/K. Our only test on a doped crystal whose bands overlap by over 0.1 eV in r²SCAN was Cu₃SbSe₄, which is really a semiconductor, and there it missed measured coefficients by up to 370 μV/K."}, "notes": ["BoltzTraP2 interpolated the bands from 472 k-points that symmetry leaves distinct, and misses further points near the edges by about 3 meV.", "Each mass is that of one parabolic band with as many holes and the same conductivity or Seebeck coefficient. Those are of the holes alone, and count the undoped crystal's own among them.", "The values without an axis are for grains of all orientations side by side.", "While one sign of carrier conducts, the coefficient depends on how the relaxation time changes with energy, and not on its length. The second set of values has scattering in proportion to the density of states, which in doped crystals missed measurements by more, nearly always falling short, and sometimes had the wrong sign. Among undoped semimetals it had the measured sign in CoSi, NbP, NbAs, TaAs and ScAs, but on r²SCAN's bands not in Fe₂VAl.", "Doping only moves the Fermi level in the static crystal's bands, which is crude at 10²¹ per cm³. Phonon drag and polarons are left out, and whether the crystal can be so doped or so heated isn't calculated."], "caution": "Some of these results are doubtful; see the notes after them.", "structure": {"cell": {"a": 4.217, "c": 10.378}, "sites": [["Ga", "2c", 0, 0, 0.1177], ["Ge", "2d", "1/3", "2/3", 0.465], ["Sb", "2d", "1/3", "2/3", 0.2107]], "relaxed_in": "r²SCAN+rVV10", "starting_structure": "a calculated one from the Alexandria database"}, "values": {"net_doping_per_cm3": [1e+18, 1e+19, 1e+20, 1e+21], "seebeck_coefficient_microvolt_per_K": {"300 K": [-3, 2, 34, 17], "600 K": [-4, 1, 47, 38], "900 K": [1, 6, 48, 60]}, "seebeck_coefficient_with_scattering_by_density_of_states_microvolt_per_K": {"300 K": [-39, -34, 11, -2], "600 K": [-70, -67, -18, 0], "900 K": [-83, -81, -53, 5]}, "seebeck_coefficient_by_axis_microvolt_per_K": {"a": {"300 K": [-18, -13, 28, 16], "600 K": [-26, -21, 30, 37], "900 K": [-24, -20, 23, 59]}, "c": {"300 K": [72, 69, 54, 20], "600 K": [131, 128, 107, 41], "900 K": [168, 166, 144, 62]}}, "conductivity_over_relaxation_time_1e18_per_ohm_m_s": {"300 K": [12, 12, 14, 71], "600 K": [15, 15, 17, 69], "900 K": [19, 19, 20, 68]}, "conductivity_over_relaxation_time_by_axis_1e18_per_ohm_m_s": {"a": {"300 K": [15, 15, 16, 74], "600 K": [20, 19, 20, 73], "900 K": [25, 24, 24, 71]}, "c": {"300 K": [6.1, 6.6, 11, 64], "600 K": [6.5, 6.9, 11, 62], "900 K": [7.4, 7.9, 12, 60]}}, "undoped_seebeck_coefficient_microvolt_per_K": {"300 K": -3, "600 K": -5, "900 K": 1}, "undoped_seebeck_coefficient_with_scattering_by_density_of_states_microvolt_per_K": {"300 K": -40, "600 K": -71, "900 K": -83}, "undoped_seebeck_coefficient_by_axis_microvolt_per_K": {"a": {"300 K": -18, "600 K": -27, "900 K": -25}, "c": {"300 K": 73, "600 K": 131, "900 K": 168}}, "undoped_conductivity_over_relaxation_time_1e18_per_ohm_m_s": {"300 K": 12, "600 K": 15, "900 K": 19}, "undoped_conductivity_over_relaxation_time_by_axis_1e18_per_ohm_m_s": {"a": {"300 K": 15, "600 K": 20, "900 K": 25}, "c": {"300 K": 6.1, "600 K": 6.5, "900 K": 7.4}}, "undoped_carriers_of_each_sign_per_cm3": {"300 K": 4.3e+19, "600 K": 5.8e+19, "900 K": 7.7e+19}, "fermi_level_below_the_valence_band_top_eV": {"300 K": [0.11, 0.12, 0.18, 0.53], "600 K": [0.1, 0.11, 0.17, 0.52], "900 K": [0.08, 0.09, 0.15, 0.51]}, "conductivity_mass_in_electron_masses": {"300 K": [0.25, 0.26, 0.3, 0.4], "600 K": [0.28, 0.28, 0.3, 0.41], "900 K": [0.3, 0.3, 0.31, 0.42]}, "seebeck_mass_in_electron_masses": {"300 K": [0.5, 0.51, 0.6, 0.58], "600 K": [0.57, 0.58, 0.62, 0.64], "900 K": [0.61, 0.61, 0.63, 0.69]}, "highest_power_factor_over_relaxation_time_1e10_W_per_m_K2_s": {"300 K": 4.7, "600 K": 14, "900 K": 26}, "doping_at_that_power_factor_per_cm3": {"300 K": 3e+20, "600 K": 4e+20, "900 K": 6e+20}, "seebeck_coefficient_at_that_power_factor_microvolt_per_K": {"300 K": 41, "600 K": 63, "900 K": 75}, "overlap_of_these_bands_eV": 0.32}, "ground_state": {"method": "r²SCAN+rVV10", "program": "our DFT code", "energy_above_hull_meV_per_atom": 83, "magnetic_order": "none"}, "repeats": [{"of": "Boltzmann transport at a constant relaxation time", "report": ["VASP repeated HSE06, without spin–orbit coupling and on a coarser k-mesh, at 62 of the fit's k-points, chiefly those near the carriers' band edges. Its levels near the edges there differ from our DFT code's by up to 3 meV, and the fit was made again with those differences added. What the finer mesh and the coupling do to the bands is still our DFT code's, and is unchecked. The interpolation, the sums and what is assumed of the scattering are the same for both codes.", "The bands then have an overlap of 0.32 eV.", "At the same dopings, the Seebeck coefficients in μV/K are −2, 2, 34 and 17 at 300 K; −4, 1, 47 and 38 at 600 K; 1, 5, 47 and 60 at 900 K.", "Undoped, the coefficient is −3 at 300 K; −5 at 600 K; 0 at 900 K.", "The doped conductivities over the relaxation time, in 10¹⁸/(Ω m s), are 12, 12, 14 and 71 at 300 K; 15, 15, 17 and 69 at 600 K; 19, 19, 20 and 68 at 900 K."], "run_times": {"this_calculation": ["Our DFT code, HSE06 single point with band energies, 11 runs (6 atoms, 36 k-points): from 12 s to 16 s (both of those: bands at 6 k-points) on 16 vCPUs (AMD EPYC), summing to 2.5 min.", "BoltzTraP2, band interpolation and Boltzmann transport (6 atoms, 7 bands, 472 irreducible k-points): 19 s on 4 vCPUs (AMD EPYC).", "BoltzTraP2, band interpolation and search for valleys (6 atoms, 7 bands, 472 irreducible k-points): 12 s on 4 vCPUs (Intel Xeon)."]}}], "notes_on_the_results": {"notes": ["The bands are r²SCAN's, corrected by a fit to HSE06's own levels at 70 k-points. Near the edges the fit misses a point that is left out of it by about 22 meV, on average.", "The bands have an overlap of 0.32 eV, against an overlap of 0.34 eV in r²SCAN with spin–orbit coupling. A narrow gap or an overlap can change much with the method, and these results with it. HSE06 was made self-consistent on a thin k-mesh, which can widen a narrow gap by about 0.05 eV.", "Within 0.3 eV of their top, the valence bands have maxima at Γ (one valley) and at a point near k = (0, 0.07, 0.06) (6 valleys, 0.07 eV lower). Here k is in the reciprocal axes of the conventional cell. Near the valence band's top the fit misses one of HSE06's own levels by 58 meV, so a valley there may be only the fit's, and the holes' masses and coefficients may be well off. Near the conduction band's bottom the fit misses one of HSE06's own levels by 37 meV. Valleys with a barrier of under 15 meV between them count as one.", "If the real crystal has a gap, even HSE06 may leave it too narrow or closed, since the structure was relaxed without one, which can move the bonds that set it.", "The undoped crystal's own electrons and holes change the coefficient by 10 μV/K or more up to 10²⁰ per cm³ at 300 K, up to 10²⁰ at 600 K and up to 10²⁰ at 900 K, and the second set's often at heavier doping and lower temperature too. Those values, of which some even have their sign reversed, hang on the overlap, and on giving electrons and holes the same relaxation time.", "The undoped values hang on the overlap, and the coefficient above all on the assumption that electrons and holes have the same relaxation time. At 900 K the two sets disagree even in its sign, so the bands alone don't settle it.", "The highest power factor is sought among the dopings of 10¹⁷ to 10²¹ per cm³ that give the coefficient the carriers' own sign, and leave the Fermi level within 0.5 eV of the overlap. At 300, 600 and 900 K its coefficient is under 100 μV/K in size, so the carriers' own conduction of heat would leave a poor thermoelectric."]}, "run_times": {"this_property": ["Our DFT code, r²SCAN single point, 2 runs (6 atoms): 6 s (72 k-points) and 11 s (576 k-points) on 4 vCPUs (AMD EPYC).", "Our DFT code, r²SCAN single point with band energies, 2 runs (6 atoms, 400 k-points): 7 s (bands at 192 k-points) and 8 s (bands at 449 k-points) on 16 vCPUs (AMD EPYC).", "Our DFT code, r²SCAN single point with band energies, 2 runs (6 atoms, 400 k-points): 9 s (bands at 25 k-points) and 9 s (bands at 11 k-points) on 4 vCPUs (AMD EPYC).", "Our DFT code, r²SCAN+SOC single point with band energies, 8 runs (6 atoms, 400 k-points): from 9 s (bands at 7 k-points) to 22 s (bands at 131 k-points) on 16 vCPUs (AMD EPYC), summing to 2.1 min.", "Our DFT code, HSE06+SOC single point with band energies, 4 runs (6 atoms, 36 k-points, light settings): from 63 s (bands at 15 k-points) to 1.7 min (bands at 18 k-points) on 16 vCPUs (AMD EPYC), summing to 5.6 min.", "BoltzTraP2, band interpolation and Boltzmann transport (6 atoms, 7 bands, 472 irreducible k-points): 16 s on 4 vCPUs (AMD EPYC).", "BoltzTraP2, band interpolation and search for valleys (6 atoms, 7 bands, 472 irreducible k-points): 12 s on 4 vCPUs (AMD EPYC)."]}}